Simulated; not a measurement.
{"formula": "LaRhGe2", "space_group": "Cmcm", "property": "orbital make-up of the electronic states", "method": {"name": "r²SCAN, with Löwdin's projections of the states", "program": "our DFT code", "known_error": "In our tests on 61 crystals, our DFT code and VASP agreed within 0.05 eV on a centre and 1 point on a share nine times in ten, but another choice of orbitals often changes a share by 10 to 60% of itself, and typically moves a centre by 0.1 eV, or by 0.3 for an early metal's d and 0.7 for a metal's p."}, "notes": ["Our DFT code projects the states on free atoms' orbitals, made orthogonal by Löwdin's method, and our own script averages over energy, so counts and shares are approximate.", "A shell's centre is the mean energy of the middle 80% of its filled states, over all its element's atoms, and its marks are the means around their 10% and 90% points. Its count includes its share of the bonds, so a formally empty shell has one too.", "Energies are from the Fermi level, and states are counted down to −12 eV, or −17 for La 5d, Ge 4s and Ge 4p. A shell may have gaps between its marks, so its centre is a mean and needn't be a level. Weight in a distant band can pull a mark far out, and the centre too.", "Densities of states are of both spins, and are converged to about 5%, except beside narrow peaks and in dips. Those at the Fermi level are averaged over about 0.1 eV, so beside a steep edge they take in its tail.", "The rest of the states lies in shells that aren't named, such as most elements' outer s, or in no orbital, as between the atoms. Most metals' empty p shells aren't projected on, so their neighbours' counts and shares take in part of that weight.", "The d shell of La is wide enough to take in part of the neighbours' states, so its weight in the filled states and at the Fermi level can be too high.", "The f shell of La is empty in the free atom, so its count is mixed in from other states, and its weight in the filled states and at the Fermi level depends much on the projection."], "caution": "The crystal's structure or ground state is in some doubt; see the notes after the results.", "structure": {"cell": {"a": 4.396, "b": 17.308, "c": 4.348}, "sites": [["La", "4c", 0, 0.1085, 0.25], ["Rh", "4c", 0, 0.3193, 0.25], ["Ge", "4c", 0, 0.4588, 0.25], ["Ge", "4c", 0, 0.7501, 0.25]], "relaxed_in": "r²SCAN", "starting_structure": "a calculated one from the Materials Project"}, "values": {"filled_shells": {"La 5d": {"electrons_per_atom": 2.1, "centre_eV": -2.47, "lower_mark_eV": -8.1, "upper_mark_eV": -0.3}, "La 4f": {"electrons_per_atom": 0.2, "centre_eV": -1.72, "lower_mark_eV": -5.4, "upper_mark_eV": -0.2}, "Rh 4d": {"electrons_per_atom": 8.3, "centre_eV": -2.76, "lower_mark_eV": -4.8, "upper_mark_eV": -1.1}, "Ge 4s": {"electrons_per_atom": 1.4, "centre_eV": -8.84, "lower_mark_eV": -10.4, "upper_mark_eV": -4.5}, "Ge 4p": {"electrons_per_atom": 2.7, "centre_eV": -3.01, "lower_mark_eV": -6.4, "upper_mark_eV": -0.7}}, "states_at_the_fermi_level_per_eV_per_atom": 0.44, "mean_states_per_eV_per_atom_in_ranges_from_the_fermi_level": {"−1.5 to 0 eV": 0.65, "−0.3 to 0 eV": 0.51, "0 to 0.3 eV": 0.46, "0 to 1.5 eV": 0.38}, "shares_at_the_fermi_level_percent": {"Ge 4p": 33, "La 5d": 30, "Rh 4d": 24, "La 4f": 5, "Ge 4s": 4, "the rest": 5}, "states_at_the_fermi_level_per_eV_per_atom_of_its_element": {"La 5d": 0.53, "La 4f": 0.08, "Rh 4d": 0.42, "Ge 4s": 0.033, "Ge 4p": 0.29}}, "ground_state": {"method": "r²SCAN", "program": "our DFT code", "energy_above_hull_meV_per_atom": 0, "magnetic_order": "none"}, "notes_on_the_results": {"notes": ["Within 1.5 eV of the Fermi level the density of states, per eV and atom and averaged over about 0.1 eV, is highest (0.80) at −1.40 eV. Within 1.5 eV of the Fermi level it is lowest (0.31) at +1.20 eV.", "The remaining notes are on the crystal's structure and ground state.", "Learned potentials relaxed some other structures of this formula and put them higher, and DFT didn't calculate them, so one may still be lower."]}, "run_times": {"this_property": ["Our DFT code, r²SCAN single point with density of states (8 atoms, 8×8×8 k-mesh, 3,840-point k-mesh for the density of states): 48 s on 16 vCPUs (Intel Xeon)."]}}